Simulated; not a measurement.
{"formula": "SrGeSe2", "space_group": "Pmc2_1", "property": "relaxed structure and formation energy", "method": {"name": "r²SCAN+rVV10", "program": "dft", "known_error": "On compounds with a large volume per atom in our tests, it missed measured formation enthalpies by 0.06 eV per atom and volumes by 1.7% on average. Its competing phases and elements may have used any of our builds. Put on one zero, their energies agreed within 0.13 meV per atom in nine of ten, but about one magnetic run in fifty ended in another state."}, "notes": ["A learned potential took the relaxation's first steps, and DFT finished it. No distortion of lower symmetry was looked for, except any that an order of spins or orbitals brings, so the crystal may be unstable against one.", "The hull is built from a list of measured and predicted phases of these elements, in the same method. Most of those were relaxed by a learned potential and then loosely by DFT, which in a few left the potential's cell as it was.", "A label such as Se1 counts that element's sites, in the structure's order.", "The formation energy is relative to fcc Sr (ferromagnetic in r²SCAN+rVV10, unlike the real metal; the moments lower that metal by about 8 meV per Sr atom), diamond Ge and trigonal Se.", "Our list of phases has no other structure of this formula, so none was compared."], "caution": "Some of these results are doubtful; see the notes after them.", "structure": {"cell": {"a": 4.204, "b": 4.282, "c": 11.469}, "sites": [["Sr", "2a", 0, 0.2165, 0], ["Ge", "2b", 0.5, 0.3665, 0.2294], ["Se", "2a", 0, 0.2639, 0.718], ["Se", "2b", 0.5, 0.2851, 0.4377]], "relaxed_in": "r²SCAN+rVV10", "before_relaxation": {"source": "a calculated one from the Open Quantum Materials Database", "space_group": "Pmc2_1", "cell": {"a": 4.267, "b": 4.327, "c": 11.677}, "sites": [["Sr", "2a", 0, 0.1864, 0], ["Ge", "2b", 0.5, 0.3784, 0.2359], ["Se", "2a", 0, 0.2513, 0.7219], ["Se", "2b", 0.5, 0.3165, 0.4462]]}}, "values": {"formation_energy_eV_per_atom": -1.295, "energy_above_hull_meV_per_atom": 42, "cohesive_energy_eV_per_atom": 4.15, "band_gap_eV": 0.95, "gap_is_direct": false, "least_direct_gap_eV": 0.97, "density_g_per_cm3": 5.12, "volume_Å3_per_atom": 25.81, "magnetic_order": "none", "dimensions_of_bonding": 3, "is_polar": true, "nearest_neighbours_Å": {"Ge–Se": 2.41, "Sr–Se": 3.08}, "neighbours": {"Sr": "7 Se at 3.08 to 3.35 Å", "Ge": "3 Se (1 at 2.41 and 2 at 2.63 Å) [GeSe₃ trigonal pyramid]", "Se1": "2 Ge at 2.63 Å (106° apart) and 3 Sr (2 at 3.24 and 1 at 3.35 Å)", "Se2": "1 Ge at 2.41 Å and 4 Sr (2 at 3.08 and 2 at 3.09 Å)"}, "shortest_distances_of_other_pairs_Å": {"Sr–Ge": 3.43}, "lowest_mixture_of_other_formulas": [{"formula": "Sr2Ge2Se5", "space_group": "P2_1/c", "share_of_atoms": 0.75, "formation_energy_eV_per_atom": -1.252, "structure_is_from": "the Materials Project"}, {"formula": "SrSe", "space_group": "Fm-3m", "share_of_atoms": 0.167, "formation_energy_eV_per_atom": -2.388, "structure_is_from": "the Materials Project"}, {"formula": "Ge", "share_of_atoms": 0.083}], "energy_above_that_mixture_meV_per_atom": 42}, "notes_on_the_results": {"notes": ["Through its 7 Se, Sr shares faces with 2 Sr, edges with 2 Sr and 2 Ge, and corners with 8 Sr and 6 Ge. Through its 3 Se, Ge shares edges with 2 Sr, and corners with 6 Sr and 2 Ge (Ge–Se–Ge 106°).", "The relaxed crystal is itself among the listed phases, one from OQMD.", "No moments survive from a start with parallel spins.", "The band gap is indirect, from a point near k = (0.07, 0.49, 0.02) to the zone-boundary point k = (0, 0.5, 0). At their nearest, the two edges' k-points lie 0.10 Å⁻¹ apart. The least direct gap lies at a point near k = (0.04, 0.5, 0). Here k is in the reciprocal axes of the conventional cell.", "At its size, the gap in r²SCAN+rVV10 is typically 20 to 40% too narrow, by our tests, and can be under half the real one."]}, "run_times": {"relaxation_and_ground_state": ["The learned potential PET-MAD, first guess at the structure, which DFT may not use (8 atoms): 9 s on 4 vCPUs (Intel Xeon).", "r²SCAN+rVV10 single point, 2 runs (8 atoms): 9 s (50 k-points, spin-polarised) and 21 s (196 k-points) on 4 vCPUs.", "r²SCAN+rVV10 relaxation (8 atoms, 50 k-points, 6 steps): 30 s on 4 vCPUs (Intel Xeon Platinum 8488C).", "r²SCAN+rVV10 single point with band energies, 5 runs (8 atoms, 50 k-points): from 5 s (bands at 5 k-points) to 16 s (bands at 86 k-points) on 4 vCPUs, summing to 47 s.", "Together these used 7.7 vCPU-minutes."]}}